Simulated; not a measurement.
{"formula": "ZnC2O4", "space_group": "P2_1/c", "property": "surface energy and band edges", "of": {"face": "(0 0 1)", "termination": "O, with O at 0.23 Å and C at 0.47 Å beneath it as cut"}, "method": {"name": "r²SCAN on a slab, with HSE06 for the band edges that are marked so", "program": "dft", "known_error": "In our tests on ten faces, ionisation energies were on average 0.4 eV off in HSE06 and 0.8 in r²SCAN, and up to 1.1 and 1.7 too low (MgO), and seven faces' affinities 0.3 and 0.4 eV off on average, and up to 0.9 and 1.2; the surface energy is untested."}, "notes": ["The band edges are the crystal's own, and leave out the face's states in the gap.", "The cut breaks 7.3 Zn–O (2.30 Å) bonds per nm², for the two new faces together.", "The slab is bare and stoichiometric. A learned potential (PET-OMat) chose its cut and starting positions, from which r²SCAN relaxed it, with its middle held. A reconstruction may have been missed.", "The remaining notes are on the crystal's structure and ground state.", "The gap in r²SCAN is typically 20 to 30% too narrow, by our tests."], "structure": {"cell": {"a": 5.331, "b": 5.118, "c": 6.132, "beta": 119.68}, "sites": [["Zn", "2a", 0, 0, 0], ["C", "4e", 0.4554, 0.1182, 0.9101], ["O", "4e", 0.2015, 0.2029, 0.8223], ["O", "4e", 0.3574, 0.7099, 0.6351]], "relaxed_in": "r²SCAN", "starting_structure": "a calculated one from the Materials Project", "slab": {"atoms": 42, "thickness_A": 16.0, "surface_cell": {"a": 5.12, "b": 5.33, "gamma": 90.0}}}, "values": {"surface_energy_J_per_m2": 0.24, "ionisation_energy_eV": 7.83, "electron_affinity_eV": 4.1, "ionisation_energy_hse06_eV": 8.85, "electron_affinity_hse06_eV": 3.67, "gap_at_face_eV": 3.63, "filled_surface_states_above_valence_top_eV": 0.1, "tensile_surface_stress_averaged_over_directions_N_per_m": 0.6, "outer_atoms_move_out_from_slab_middle_A": {"O": 0.0}}, "ground_state": {"method": "r²SCAN", "program": "dft", "energy_above_hull_meV_per_atom": 81, "magnetic_order": "none"}, "run_times": {"this_property": ["The learned potential PET-OMat, first guess at the structure, which DFT may not use (14 atoms): 11 s on 4 vCPUs (AMD EPYC).", "The learned potential PET-OMat, screening and relaxations of candidate slabs, 3 runs (at most 128 atoms): from 2.5 min (1 face) to 18 min (15 faces) on 16 vCPUs (AMD EPYC), summing to 24 min.", "r²SCAN relaxation in a fixed cell, 6 runs (cell with vacuum, 6 steps): from 9 s (28 atoms, 16 k-points) to 24 s (42 atoms, 12 k-points) on 16 vCPUs, summing to 1.8 min.", "r²SCAN single point, 8 runs: from 10 s (14 atoms, 80 k-points) to 35 s (28 atoms, 16 k-points, cell with vacuum) on 4 vCPUs (Intel Xeon), summing to 3.0 min.", "r²SCAN single point, 4 runs (cell with vacuum): from 9 s (42 atoms, 16 k-points) to 31 s (70 atoms, 12 k-points) on 16 vCPUs, summing to 84 s.", "r²SCAN single point with band energies, 3 runs (cell with vacuum): from 16 s (42 atoms, 16 k-points, bands at 28 k-points) to 49 s (42 atoms, 16 k-points, bands at 38 k-points) on 16 vCPUs, summing to 1.7 min.", "r²SCAN single point with band energies, 2 runs (14 atoms, bands at 1 k-point): 8 s (36 k-points) and 10 s (48 k-points) on 4 vCPUs (Intel Xeon).", "HSE06 single point with band energies (14 atoms, 36 k-points, bands at 1 k-point): 10 s on 16 vCPUs (Intel Xeon).", "HSE06 single point, 3 runs (cell with vacuum): from 19 s (28 atoms, 9 k-points) to 53 s (42 atoms, 6 k-points) on 16 vCPUs, summing to 1.9 min.", "Together these used 8.4 vCPU-hours.", "These runs were for 3 cuts of its faces together."]}}